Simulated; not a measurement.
{"material": "amorphous SiO₂/largely crystalline HfO₂ with an oxide layer of 50% Al and 50% Tc", "family": "dipole layers between amorphous silica and largely crystalline hafnia", "design": {"dopant": "Tc", "codopant": "Al", "share": 50}, "added_cations_1e14_per_cm2": {"Al": 3.63, "Tc": 3.63}, "method": "Learned potentials made this structure. NEP89 quenched the two films, and PET-MAD relaxed them, and then, with every mass set to 25 u, melted the middle of the stack at 5000 K, held it at 3200 K for 4.5 ps, cooled it to 1400 K in 9 ps and then to 100 K, and relaxed it. r²SCAN at 500 eV (PAW, Γ point, dipole correction) then relaxed it for up to 12 steps, towards 0.12 eV/Å. Atoms tagged 0 stayed where the potentials put them, and those tagged 2 moved as one body. The undoped stacks' and crystalline oxides' values were calculated beforehand in the DFT code, with the same PAW files. A threshold shift is the vacuum step of a blank, which is the same stack with a layer of HfO₂, less this stack's. In trials with Tc alone, no chain of bonds joined the silica to the hafnia in 8 of 11 cells. The shift of such a cell is that of two separate faces with the oxide between them, and not of a bonded gate stack.", "check_against_measurements": "This method missed its check: for six elements, differences between mean shifts were 0.32 V off, where 0.25 was allowed and predicting no change gives 0.44. That supports a large change's direction, and not its size. The other quantities are unchecked. Measured with Al alone, in other stacks: +40 mV for each 10¹⁴/cm² (Suarez-Segovia et al., IEEE Electron Device Letters), and +0.12 V for 0.56 nm of its oxide (Zheng et al., IEEE Transactions on Electron Devices, 2022). No measured shift was compared for Tc.", "limits": "There is no silicon channel, gate metal or fixed charge, and the layer was put at the interface by hand. The potentials have no explicit long-range electrostatics. PET-MAD's energies favour large dipoles more than r²SCAN's do, so it probably exaggerates differences between layers. The slab's free faces can set its gap. The melt's height is fixed by an assumed volume for each oxide, which the added thickness mostly repeats.", "note": "This is one small glass. Its step scatters from glass to glass by 0.6 to 1.2 V, depending on the layer, so only the mean of many is a prediction. A state's shares are as the DFT code divides it among the atoms, and another division would give other shares.", "zero_of_the_shifts": "The blank only adds HfO₂ to HfO₂, which should shift nothing, yet its vacuum step lies 0.26 ± 0.05 V from that of the stack with no layer, for an unknown cause. So the zero of these shifts is unsure by about that much, and those from the blank were mostly more negative than the measured ones.", "r2SCAN": {"vacuum_step_hafnia_less_silica_eV": -0.503, "slab_gap_eV": 2.003, "highest_filled_state_shares": {"O": 0.95, "Si": 0.0, "Hf": 0.05, "Tc": 0.0, "Al": 0.0}, "lowest_empty_state_shares": {"O": 0.49, "Si": 0.0, "Hf": 0.01, "Tc": 0.49, "Al": 0.01}, "threshold_shift_V": -0.959, "largest_force_left_eV_per_angstrom": 0.102, "dopants": {"Al": {"effective_coordination_number": 4.07, "oxygen_bond_angstrom": 1.772, "share_of_its_oxygens_on_Si": 0.25, "share_of_its_oxygens_on_Hf": 0.25}, "Tc": {"effective_coordination_number": 3.91, "oxygen_bond_angstrom": 1.711, "share_of_its_oxygens_on_Si": 0.0, "share_of_its_oxygens_on_Hf": 0.25}}, "Si_O_Si_bridges": 47, "oxygens_on_one_Si": 2, "O_O_bonds": 0}, "structure_from_the_learned_potentials": {"cell_angstrom": [10.5, 10.5, 31.0], "elements": "O Si O O O O O O O O O O O Si Si Si O O Si Si O O O O Si Si O Si Si O Si O Si O O O O Si O Si Si O O O Si O O O O O Si O O O O O O O Si O Si O Si O O Si Si Si Si O O O Hf O O Hf Hf O O O O O O O O O O O O Hf O O O Hf O Hf O O O O O O Hf O Hf O O Hf Hf Hf O O Hf O O O Hf Hf O O O O Hf O Hf Hf O Hf O Hf O Hf O O Hf Hf O O O Hf O O O Hf O O Tc O O Al O Tc O Al O O O O O O Al Tc O O O O O Tc O O Al O", "tags": "0110011100010000110011011111000110010011100000101001011000011110001100111112112222211121222111121121222111221121222211221121212211222112221112121111111111111111111111111111", "positions_angstrom": [[9.02, 7.674, 6.34], [7.734, 8.07, 13.448], [3.139, 7.226, 11.046], [6.569, 7.898, 8.95], [5.704, 0.952, 7.992], [1.952, 6.721, 13.555], [7.115, 6.667, 12.847], [2.453, 1.813, 9.986], [7.184, 9.766, 6.402], [5.627, 4.313, 5.774], [6.888, 3.154, 7.659], [1.195, 3.274, 11.92], [9.786, 10.264, 6.3], [10.114, 6.482, 6.678], [3.222, 9.884, 6.62], [6.782, 3.162, 6.031], [7.758, 8.071, 15.024], [9.297, 8.108, 12.905], [4.653, 4.762, 7.04], [9.652, 3.538, 6.315], [5.675, 6.115, 10.658], [0.597, 7.703, 10.767], [3.261, 10.345, 8.172], [5.796, 2.767, 10.036], [5.892, 5.815, 12.23], [1.843, 6.851, 10.153], [2.23, 9.816, 10.471], [9.764, 7.27, 11.595], [9.175, 4.836, 8.937], [6.327, 1.685, 5.54], [5.993, 0.391, 6.468], [7.152, 10.002, 10.473], [3.086, 10.04, 11.846], [0.166, 2.249, 6.173], [3.303, 5.57, 6.615], [10.096, 5.729, 12.084], [5.41, 5.811, 8.006], [2.508, 6.942, 7.032], [4.669, 10.004, 11.513], [5.52, 2.84, 11.634], [7.776, 8.744, 9.638], [2.224, 7.022, 8.625], [3.272, 8.268, 6.54], [9.987, 6.098, 8.27], [8.67, 9.215, 6.831], [1.891, 0.118, 5.999], [8.556, 7.653, 10.561], [4.352, 3.371, 7.876], [6.206, 1.448, 12.187], [10.084, 5.055, 5.868], [0.534, 0.724, 6.702], [9.753, 4.097, 10.25], [1.067, 7.062, 6.321], [2.503, 0.93, 12.457], [6.111, 4.192, 12.341], [8.748, 9.251, 8.452], [8.274, 3.358, 5.459], [9.363, 3.619, 7.898], [5.638, 2.512, 8.465], [3.91, 2.994, 11.849], [6.247, 10.349, 11.791], [4.564, 6.397, 13.021], [0.417, 4.56, 11.257], [4.597, 10.316, 5.9], [0.81, 0.624, 8.332], [6.348, 6.304, 9.206], [2.474, 2.308, 11.551], [3.195, 7.152, 12.644], [2.168, 0.381, 9.222], [7.698, 5.417, 9.201], [6.852, 9.37, 12.939], [1.593, 5.276, 10.412], [0.25, 7.599, 20.193], [6.002, 9.711, 16.743], [5.49, 8.637, 19.986], [2.038, 0.747, 25.109], [2.05, 10.272, 21.384], [7.305, 6.141, 21.712], [3.787, 7.146, 25.54], [3.787, 9.953, 25.481], [7.286, 9.954, 25.489], [7.289, 1.896, 25.539], [3.788, 4.703, 25.486], [7.303, 8.859, 21.869], [7.355, 3.576, 21.832], [3.764, 3.594, 21.833], [9.028, 4.75, 23.533], [2.75, 8.167, 15.878], [9.036, 7.471, 23.725], [9.037, 0.749, 25.111], [5.536, 9.998, 23.527], [3.933, 0.854, 21.395], [0.287, 6.166, 21.734], [5.508, 10.034, 21.427], [0.279, 8.875, 21.83], [2.038, 5.998, 25.113], [6.013, 5.925, 19.659], [1.9, 6.412, 19.863], [9.026, 9.998, 23.527], [8.757, 9.643, 16.929], [7.285, 4.705, 25.494], [5.536, 4.749, 23.532], [5.539, 0.748, 25.112], [1.974, 3.666, 19.963], [5.626, 4.874, 21.363], [2.036, 8.912, 19.902], [3.787, 1.894, 25.539], [0.288, 3.334, 24.013], [0.308, 2.337, 20.327], [2.031, 5.051, 21.409], [2.035, 4.745, 23.53], [0.298, 0.889, 21.75], [3.789, 8.583, 24.01], [2.038, 2.219, 23.721], [5.538, 7.47, 23.727], [2.035, 9.994, 23.526], [7.387, 7.53, 20.136], [9.062, 5.054, 21.436], [0.285, 9.953, 25.478], [0.288, 7.146, 25.539], [3.724, 8.848, 21.885], [7.09, 0.821, 21.232], [0.288, 8.582, 24.009], [9.014, 8.893, 19.921], [7.288, 3.339, 24.016], [9.019, 10.246, 21.369], [7.289, 7.147, 25.541], [3.788, 3.334, 24.012], [0.296, 3.618, 21.912], [7.498, 2.431, 20.068], [0.289, 1.894, 25.538], [9.036, 6.0, 25.116], [5.54, 2.221, 23.727], [3.896, 6.091, 21.414], [3.604, 7.596, 20.085], [5.538, 5.999, 25.117], [9.038, 2.222, 23.725], [0.286, 4.704, 25.484], [3.56, 2.941, 17.936], [3.658, 2.429, 20.101], [1.968, 1.189, 19.863], [2.037, 7.468, 23.723], [8.839, 4.755, 17.07], [7.287, 8.588, 24.013], [0.315, 8.97, 15.097], [0.952, 3.487, 17.135], [10.402, 9.292, 16.831], [6.071, 4.66, 17.176], [3.411, 0.186, 16.901], [6.778, 8.132, 16.418], [7.154, 7.448, 17.994], [7.534, 3.75, 16.796], [5.435, 6.981, 16.18], [1.788, 8.211, 14.503], [5.574, 3.285, 19.995], [9.167, 1.162, 19.868], [7.582, 2.4, 17.932], [0.7, 0.16, 17.368], [5.432, 1.866, 16.251], [7.606, 3.263, 15.195], [3.709, 6.945, 16.516], [5.002, 0.568, 17.23], [2.901, 8.862, 13.022], [2.764, 2.717, 15.271], [2.992, 5.299, 16.295], [0.233, 7.983, 17.909], [9.1, 6.395, 19.878], [2.561, 3.62, 16.669], [9.135, 3.661, 19.945], [5.135, 0.907, 18.963], [5.774, 6.29, 17.945], [4.076, 6.899, 18.237]]}, "structure_after_r2SCAN": {"cell_angstrom": [10.5, 10.5, 31.0], "elements": "O Si O O O O O O O O O O O Si Si Si O O Si Si O O O O Si Si O Si Si O Si O Si O O O O Si O Si Si O O O Si O O O O O Si O O O O O O O Si O Si O Si O O Si Si Si Si O O O Hf O O Hf Hf O O O O O O O O O O O O Hf O O O Hf O Hf O O O O O O Hf O Hf O O Hf Hf Hf O O Hf O O O Hf Hf O O O O Hf O Hf Hf O Hf O Hf O Hf O O Hf Hf O O O Hf O O O Hf O O Tc O O Al O Tc O Al O O O O O O Al Tc O O O O O Tc O O Al O", "tags": "0110011100010000110011011111000110010011100000101001011000011110001100111112112222211121222111121121222111221121222211221121212211222112221112121111111111111111111111111111", "positions_angstrom": [[9.02, 7.674, 6.34], [7.792, 8.096, 13.455], [3.161, 7.196, 11.045], [6.569, 7.898, 8.95], [5.704, 0.952, 7.992], [2.022, 6.716, 13.577], [7.168, 6.681, 12.866], [2.463, 1.81, 9.984], [7.184, 9.766, 6.402], [5.627, 4.313, 5.774], [6.888, 3.154, 7.659], [1.212, 3.269, 11.915], [9.786, 10.264, 6.3], [10.114, 6.482, 6.678], [3.222, 9.884, 6.62], [6.782, 3.162, 6.031], [7.917, 8.134, 15.021], [9.338, 8.146, 12.87], [4.653, 4.762, 7.04], [9.652, 3.538, 6.315], [5.705, 6.127, 10.669], [0.619, 7.696, 10.746], [3.261, 10.345, 8.172], [5.802, 2.771, 10.031], [5.946, 5.828, 12.241], [1.863, 6.835, 10.155], [2.246, 9.815, 10.47], [9.788, 7.279, 11.584], [9.175, 4.836, 8.937], [6.327, 1.685, 5.54], [5.993, 0.391, 6.468], [7.171, 9.998, 10.476], [3.115, 10.037, 11.842], [0.166, 2.249, 6.173], [3.303, 5.57, 6.615], [10.126, 5.74, 12.079], [5.41, 5.811, 8.006], [2.508, 6.942, 7.032], [4.694, 10.015, 11.495], [5.541, 2.847, 11.635], [7.781, 8.737, 9.641], [2.224, 7.022, 8.625], [3.272, 8.268, 6.54], [9.987, 6.098, 8.27], [8.67, 9.215, 6.831], [1.891, 0.118, 5.999], [8.574, 7.645, 10.547], [4.352, 3.371, 7.876], [6.227, 1.452, 12.178], [10.084, 5.055, 5.868], [0.534, 0.724, 6.702], [9.757, 4.108, 10.252], [1.067, 7.062, 6.321], [2.528, 0.925, 12.453], [6.141, 4.2, 12.332], [8.748, 9.251, 8.452], [8.274, 3.358, 5.459], [9.363, 3.619, 7.898], [5.638, 2.512, 8.465], [3.929, 2.995, 11.842], [6.269, 10.35, 11.794], [4.619, 6.408, 13.02], [0.429, 4.556, 11.259], [4.597, 10.316, 5.9], [0.81, 0.624, 8.332], [6.348, 6.304, 9.206], [2.494, 2.303, 11.553], [3.244, 7.147, 12.642], [2.168, 0.381, 9.222], [7.698, 5.417, 9.201], [6.869, 9.37, 12.941], [1.601, 5.261, 10.398], [0.692, 7.506, 20.351], [6.202, 9.655, 16.823], [5.923, 8.585, 20.111], [2.485, 0.665, 25.246], [2.496, 10.188, 21.51], [7.716, 6.048, 21.802], [4.234, 7.064, 25.678], [4.234, 9.871, 25.618], [7.733, 9.873, 25.626], [7.736, 1.814, 25.676], [4.235, 4.622, 25.623], [7.752, 8.767, 21.995], [7.794, 3.487, 21.961], [4.21, 3.5, 21.956], [9.474, 4.668, 23.67], [3.109, 8.101, 15.842], [9.483, 7.39, 23.862], [9.484, 0.668, 25.248], [5.983, 9.916, 23.664], [4.394, 0.763, 21.47], [0.718, 6.088, 21.871], [5.948, 9.93, 21.59], [0.716, 8.793, 21.962], [2.485, 5.916, 25.25], [6.329, 5.897, 19.778], [2.342, 6.323, 20.014], [9.473, 9.917, 23.664], [8.966, 9.467, 17.057], [7.732, 4.624, 25.632], [5.983, 4.668, 23.669], [5.986, 0.667, 25.25], [2.416, 3.585, 20.095], [6.04, 4.783, 21.485], [2.48, 8.822, 20.039], [4.234, 1.812, 25.676], [0.735, 3.253, 24.15], [0.747, 2.252, 20.464], [2.469, 4.959, 21.554], [2.482, 4.664, 23.668], [0.74, 0.801, 21.877], [4.236, 8.502, 24.147], [2.485, 2.138, 23.858], [5.985, 7.389, 23.865], [2.482, 9.913, 23.663], [7.807, 7.449, 20.247], [9.495, 4.974, 21.57], [0.732, 9.872, 25.616], [0.735, 7.064, 25.676], [4.164, 8.762, 22.021], [7.496, 0.72, 21.298], [0.735, 8.501, 24.146], [9.454, 8.818, 20.042], [7.734, 3.258, 24.153], [9.454, 10.159, 21.496], [7.736, 7.066, 25.678], [4.235, 3.253, 24.15], [0.738, 3.54, 22.044], [7.942, 2.362, 20.206], [0.736, 1.813, 25.675], [9.483, 5.918, 25.253], [5.987, 2.14, 23.864], [4.326, 6.004, 21.577], [4.055, 7.502, 20.231], [5.986, 5.917, 25.254], [9.485, 2.141, 23.862], [0.733, 4.622, 25.621], [3.891, 2.946, 17.983], [4.083, 2.346, 20.204], [2.398, 1.101, 19.985], [2.484, 7.387, 23.86], [9.139, 4.732, 17.22], [7.734, 8.507, 24.15], [0.551, 8.918, 15.246], [1.272, 3.597, 17.365], [10.642, 9.252, 16.976], [6.39, 4.6, 17.305], [3.638, 0.238, 16.713], [7.115, 8.125, 16.536], [7.514, 7.395, 18.094], [7.858, 3.703, 16.928], [5.802, 6.932, 16.289], [1.994, 8.16, 14.597], [6.011, 3.198, 20.097], [9.6, 1.09, 20.01], [7.935, 2.35, 18.056], [0.856, 0.177, 17.474], [5.777, 1.842, 16.241], [7.949, 3.217, 15.326], [4.076, 6.945, 16.587], [5.212, 0.558, 17.174], [2.969, 8.851, 13.011], [2.919, 2.728, 15.385], [3.332, 5.3, 16.367], [0.619, 7.965, 18.01], [9.53, 6.321, 20.009], [2.847, 3.65, 16.783], [9.573, 3.591, 20.071], [5.284, 0.873, 18.893], [6.115, 6.259, 18.052], [4.419, 6.903, 18.315]]}, "run_times": ["melt and quench of 2 cells with the learned potential PET-MAD, 64 runs (172 atoms): 3,551 to 6,414 s each on 4 vCPUs (AMD EPYC, Intel Xeon).", "r²SCAN relaxation, 128 runs (172 atoms): 168 to 1,793 s each on 16 vCPUs (AMD EPYC, Intel Xeon).", "HSE06 single point, 2 runs (172 atoms): 1,101 to 1,253 s each on 16 vCPUs (AMD EPYC, Intel Xeon)."]}